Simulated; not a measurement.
{"formula": "SnSO4", "space_group": "P2_1/c", "property": "band gap", "method": {"name": "HSE06, without phonons or spin–orbit coupling, but for the values that name the coupling", "program": "dft", "known_error": "In our tests on crystals other than halides to which it gave 4 to 6 eV, HSE06 missed 14 measured band gaps by 0.4 eV on average, nearly always too narrow, and 28 edges of absorption by as much, either way."}, "notes": ["HSE06's band edges were sought on its k-mesh, at points where the ground state's bands lie at or near their edges, and where its own levels pointed to a narrower gap. So a place that symmetry doesn't fix is usually taken from those bands, and is only rough.", "The change that spin–orbit coupling makes to the gap is from HSE06 made self-consistent with it.", "Coordinates of k are in the reciprocal axes of the conventional cell.", "The remaining notes are on the crystal's structure and ground state.", "A crystal with this formula and space group has been made, but this one began from another, predicted structure, and needn't have the same arrangement of atoms."], "values": {"band_gap_eV": 5.5, "gap_type": "direct", "valence_top_at": "near k = (0.5, 0.42, 0)", "conduction_bottom_at": "near k = (0.5, 0.42, 0)", "least_direct_gap_eV": 5.5, "band_gap_with_spin_orbit_eV": 5.46, "least_direct_gap_with_spin_orbit_eV": 5.46}, "structure": {"cell": {"a": 5.233, "b": 7.53, "c": 9.234, "beta": 92.73}, "sites": [["Sn", "4e", 0.2161, 0.2516, 0.1914], ["S", "4e", 0.255, 0.6875, 0.5935], ["O", "4e", 0.0397, 0.6932, 0.1312], ["O", "4e", 0.2179, 0.6281, 0.4433], ["O", "4e", 0.2588, 0.5366, 0.6992], ["O", "4e", 0.5005, 0.2151, 0.3854]], "relaxed_in": "r²SCAN", "starting_structure": "a calculated one from the Alexandria database"}, "ground_state": {"method": "r²SCAN", "program": "dft", "energy_above_hull_meV_per_atom": 45, "band_gap_eV": 4.74, "band_gap_with_spin_orbit_eV": 4.71, "magnetic_order": "none"}, "notes_on_the_results": {"notes": ["The valence bands are as high at a point near k = (0.5, 0.25, 0), to within 0.01 eV."]}, "run_times": {"this_property": ["HSE06 single point with band energies, 2 runs (24 atoms): 19 s (18 k-points, bands at 3 k-points) and 20 s (16 k-points, bands at 5 k-points) on 16 vCPUs (AMD EPYC).", "HSE06+SOC single point with band energies (24 atoms, 18 k-points, bands at 3 k-points): 71 s on 32 vCPUs (AMD EPYC).", "Together these used 48 vCPU-minutes."]}}